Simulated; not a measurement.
{"formula": "Sr5CaAg6", "space_group": "Immm", "property": "electric field gradients and quadrupole couplings", "method": {"name": "r²SCAN", "program": "dft", "known_error": "In our tests on 74 crystals, 83 quadrupole couplings of various elements lay typically 10% from the measured ones, and within 25% four times in five, though small ones can be far off."}, "notes": ["The gradients are for atoms at rest. Vzz is the tensor's principal value of largest size. A coupling is the size of eQVzz/h, for the isotope's tabulated quadrupole moment Q (Stone, IAEA, INDC(NDS)-0833, 2021). A site's number counts its element's sites in the structure's order."], "caution": "Some of these results are doubtful; see the notes after them.", "structure": {"cell": {"a": 5.479, "b": 7.696, "c": 16.41}, "sites": [["Sr", "2a", 0, 0, 0], ["Sr", "4i", 0, 0, 0.3311], ["Sr", "4j", 0.5, 0, 0.1645], ["Ca", "2d", 0.5, 0, 0.5], ["Ag", "4h", 0, 0.2302, 0.5], ["Ag", "8l", 0, 0.2606, 0.1617]], "relaxed_in": "r²SCAN", "starting_structure": "a calculated one from the Alexandria database"}, "values": {"sites": {"Sr1": {"Vzz_1e21_V_per_m2": -2.01, "asymmetry": 0.31, "isotope": "87Sr", "quadrupole_coupling_size_MHz": 14.8, "highest_NQR_line_MHz": 2.45}, "Sr2": {"Vzz_1e21_V_per_m2": 1.19, "asymmetry": 0.31, "isotope": "87Sr", "quadrupole_coupling_size_MHz": 8.8, "highest_NQR_line_MHz": 1.45}, "Sr3": {"Vzz_1e21_V_per_m2": null}, "Ca": {"Vzz_1e21_V_per_m2": 0.33, "asymmetry": 0.14, "Vzz_axis": "along b", "isotope": "43Ca", "quadrupole_coupling_size_MHz": 0.322, "highest_NQR_line_MHz": 0.069}, "Ag1": {"Vzz_1e21_V_per_m2": -1.89, "asymmetry": 0.91}, "Ag2": {"Vzz_1e21_V_per_m2": -1.19, "asymmetry": 0.32}}}, "ground_state": {"method": "r²SCAN", "program": "dft", "energy_above_hull_meV_per_atom": 62, "magnetic_order": "none"}, "notes_on_the_results": {"notes": ["In 10²¹ V/m², Vzz comes out as +0.11 (asymmetry 0.99) at Sr3. That isn't given as a value, since it changes much with the k-points.", "At Sr1, Sr2, Ag1 and Ag2, a coarser mesh of k-points may change the gradient by up to a quarter, or by 0.04 × 10²¹ V/m² where it is small.", "Where the asymmetry is near 1, Vzz's sign and axis say little."]}, "run_times": {"this_property": ["r²SCAN single point with electric field gradients (12 atoms, 540 k-points): 14 s on 16 vCPUs (AMD EPYC).", "r²SCAN single point with electric field gradients (12 atoms, 243 k-points): 25 s on 4 vCPUs (AMD EPYC).", "Together these used 5.4 vCPU-minutes."]}}